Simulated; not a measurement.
{"material": "Hf0.5Zr0.5O2 with Ba on 3.12% of the cation sites and compensating vacancies on 1.56% of the O sites, as a (001) film at 0% biaxial strain", "series": ["Hf0.5Zr0.5O2 with 1 X on cation sites and 1 anion vacancy, in a cell of 32 formula units, as a (001) film at 0% strain: the element X changes", "Fluorite oxides with 1 Ba on cation sites and 1 anion vacancy, in a cell of 32 formula units, as a (001) film at 0% strain: the host changes", "Hf0.5Zr0.5O2 with n Ba on cation sites and n anion vacancies, in a cell of 32 formula units, as a (001) film at 0% strain: the number n changes", "Hf0.5Zr0.5O2 with 1 Ba on cation sites and 1 anion vacancy, in a cell of 32 formula units, as a (001) film: the strain changes"], "method": "Plane-wave PAW DFT in our DFT code, with static nuclei, in a neutral periodic cell of 32 formula units, Zr16Hf15BaO63. Structures were searched with the learned potential PET-MAD, which also proposed the steps, and relaxed on r²SCAN+rVV10's forces at the k-point (¼, ¼, ¼). Values in r²SCAN, PBEsol and LDA are each relaxed again in that functional, on its own lattice, and HSE06's are single points on the r²SCAN+rVV10 structures. Energies, gaps and charges are taken on four k-points that include Γ, after a search for lower electronic states, which also tries spin in the main method, and in the others if the gap is narrow. A gap is between the last filled and the first empty level there, a defect's included. The smooth cutoff is centred at 570 eV, or 510 eV in HSE06. The film is a bulk cell with no surfaces, whose plane is held at this strain from the same composition's stress-free polar phase (positive is tensile). It can stretch and shear out of that plane. The polar phase's long axis is a, its polar and spacer layers alternate along b, and its polar axis is c. Space groups are those of the pure oxides. The starting state was tested for a plateau by relaxing its atoms further, towards 0.001 eV/Å, and then its cell if they moved, and any fall of over 0.5 meV per formula unit was kept. The reversed states and any minimum on a route weren't tested so. The cations are in one fixed quasi-random arrangement. Coordinations are Hoppe's effective ones, with their weighted bond lengths. The dopants' and vacancies' sites aren't searched again in the reversed state, so it can differ in energy. Uniform reversal is a climbing elastic band on which the rows of anions along c are held in step, as is the ions' net shift along a and b. The atoms are otherwise free. A barrier is its top over the starting state. That top wasn't tested for a second unstable direction, so a lower way may lie beside it. The polarisation is half the charge that a reversal moves along c, by Berry phases. Those phases, and the images' and the reversed state's energies, are at (¼, ¼, ¼). The steepest slope is the field along c at which the band's own path would run downhill throughout. Nothing is relaxed in a field, so it only estimates the intrinsic coercive field. Real films switch by nuclei and moving walls, at lower fields. The free path holds no atoms, and its barrier depends on the cell's size. It was searched with PET-MAD, on which its way between the saddles rests. The other methods have only the saddle that is highest in the main one.", "known_errors": ["The checks against measurements give mean differences, for r²SCAN+rVV10 unless another method is named. Our marks were set beforehand. A value's is in brackets, and changes between compositions or stresses have to be within 50% of their size, with 80% going the right way.", "The polarisation by the tetragonal route, against spontaneous ones inferred from Y-doped HfO2 films: 12% off on 3 values (mark 20%). This met our marks.", "That polarisation, against √3 times the remanent one of (111) HfO2 films with Ce, Y or Zr: 2.1 times as large on 5 values (mark 20%); the changes are 46% off; 2 of 2 go the right way. This missed our marks. A remanent value counts only the part of a film that is polar and switches.", "The steepest slope of a uniform reversal's energy against its polarisation, on the route where it's least, against the coercive fields along c of (111) HfO2 films with Ce, Y or Zr: 7.7 times as large on 5 values (mark 50%). This missed our marks. Films switch by nuclei and moving walls.", "Barriers have no measured values. Other dopants weren't checked, nor the effects of vacancies or strain.", "VASP's r²SCAN+rVV10 differs by 4% on 22 barriers (of 74 meV per formula unit on average).", "In undoped crystals, on 24 barriers (of 106 meV per formula unit on average), the differences from the RPA are 5% for r²SCAN+rVV10, 7% for r²SCAN, 5% for PBEsol, 9% for LDA and 12% for HSE06.", "The free path is searched twice, the second time harder, and the lower sound one is kept. ", "Our DFT code warns that the Berry phases' mesh is coarse, but 2×2×4 k-points changed 15 polarisations by 0.3% at most.", "Another quasi-random arrangement of the dopants changed 48 uniform barriers by 11% on average, and 37 meV per formula unit at most."], "doubts": ["Some of these results are doubtful; see the notes after them."], "starting_state": {"r²SCAN+rVV10": {"a_b_c_A": [5.272, 5.043, 5.09], "angles_deg": [90.1, 90.2, 90.0], "volume_per_cation_site_A3": 33.83, "by_element": {"Ba": {"coordination": 7.0, "bond_A": 2.596, "bader_charge_e": 1.53}, "Hf": {"coordination": 6.7, "bond_A": 2.129, "bader_charge_e": 2.73}, "Zr": {"coordination": 6.6, "bond_A": 2.144, "bader_charge_e": 2.68}, "O": {"coordination": 3.3, "bond_A": 2.136, "bader_charge_e": -1.35}}, "mean_anion_shifts_from_fluorite_A": {"tetragonal_along_a": 0.353, "polar_along_c": 0.289, "antipolar_along_c": 0.286}, "mean_stress_in_the_plane_GPa": 0.1}, "gap_eV": {"r²SCAN+rVV10": 4.32, "HSE06": 5.41}}, "uniform_reversal": {"by the tetragonal structure": {"motion": "The threefold oxygens go back through their fluorite sites, and the same layers end polar.", "barrier_meV_per_formula_unit": {"r²SCAN+rVV10": 69.1, "r²SCAN": 65.8, "PBEsol": 64.1, "LDA": 64.1, "HSE06": 61.5}, "polarisation_uC_per_cm2": {"r²SCAN+rVV10": 47.0, "r²SCAN": 45.4, "PBEsol": 47.9, "LDA": 49.5}, "steepest_slope_as_a_field_there_and_back_MV_per_cm": {"r²SCAN+rVV10": [12.6, 5.5], "r²SCAN": [12.0, 5.6], "PBEsol": [12.1, 5.9], "LDA": [12.0, 5.4]}, "reversed_state's_energy_meV_per_formula_unit": {"r²SCAN+rVV10": 51.2, "r²SCAN": 47.9, "PBEsol": 44.7, "LDA": 46.8}, "r²SCAN+rVV10": {"tetragonal_minimum": "none, so the band may pass by other structures", "anions'_mean_travel_against_the_cations_A": 0.512, "effective_charge_of_an_anion_over_that_travel_e": -1.97, "images": {"charge_switched_uC_per_cm2": [0.0, 6.1, 12.5, 19.7, 27.8, 36.1, 45.9, 57.3, 67.5, 74.3, 81.2, 87.7, 94.0], "energy_meV_per_formula_unit": [0.0, 6.4, 21.8, 40.1, 55.4, 63.1, 65.4, 67.4, 69.0, 67.9, 62.8, 55.3, 51.2], "largest_force_left_eV_per_A": 0.05}}, "top": {"r²SCAN+rVV10": {"a_b_c_A": [5.272, 5.043, 5.108], "angles_deg": [90.8, 89.1, 90.0], "volume_per_cation_site_A3": 33.94, "by_element": {"Ba": {"coordination": 7.0, "bond_A": 2.545, "bader_charge_e": 1.53}, "Hf": {"coordination": 6.3, "bond_A": 2.121, "bader_charge_e": 2.73}, "Zr": {"coordination": 6.3, "bond_A": 2.132, "bader_charge_e": 2.69}, "O": {"coordination": 3.2, "bond_A": 2.13, "bader_charge_e": -1.36}}, "mean_anion_shifts_from_fluorite_A": {"tetragonal_along_a": 0.303, "polar_along_c": -0.075, "antipolar_along_c": -0.073}, "mean_stress_in_the_plane_GPa": -1.2}, "gap_eV": {"r²SCAN+rVV10": 4.29, "HSE06": 5.41}}}, "with the layers changing roles": {"motion": "The spacer layers turn polar as the polar ones turn into spacers. Halfway is the Pbcn structure, or the tetragonal one where the antipolar shift vanishes.", "barrier_meV_per_formula_unit": {"r²SCAN+rVV10": 67.5, "LDA": 64.8, "HSE06": 58.7}, "polarisation_uC_per_cm2": {"r²SCAN+rVV10": 49.0, "r²SCAN": 47.0, "PBEsol": 49.5, "LDA": 51.8}, "steepest_slope_as_a_field_there_and_back_MV_per_cm": {"r²SCAN+rVV10": [12.2, 10.1], "LDA": [11.6, 9.6]}, "reversed_state's_energy_meV_per_formula_unit": {"r²SCAN+rVV10": 28.4, "r²SCAN": 25.5, "PBEsol": 26.1, "LDA": 29.6}, "no_field": "In r²SCAN and PBEsol the band takes another way, or is too irregular for one.", "antipolar_shift_near_halfway_A": {"r²SCAN+rVV10": 0.07, "r²SCAN": 0.24, "PBEsol": 0.07, "LDA": 0.03}, "r²SCAN+rVV10": {"anions'_mean_travel_against_the_cations_A": 0.536, "effective_charge_of_an_anion_over_that_travel_e": -1.96, "images": {"charge_switched_uC_per_cm2": [0.0, 7.0, 13.3, 19.2, 26.1, 34.9, 45.9, 57.1, 66.5, 75.3, 83.5, 90.8, 98.1], "energy_meV_per_formula_unit": [0.0, 7.9, 22.9, 37.7, 51.6, 61.3, 63.4, 65.7, 67.4, 63.9, 51.7, 28.4], "largest_force_left_eV_per_A": 0.07}}, "top": {"r²SCAN+rVV10": {"a_b_c_A": [5.272, 5.043, 5.118], "angles_deg": [90.3, 87.8, 90.0], "volume_per_cation_site_A3": 33.99, "by_element": {"Ba": {"coordination": 7.0, "bond_A": 2.562, "bader_charge_e": 1.53}, "Hf": {"coordination": 6.3, "bond_A": 2.115, "bader_charge_e": 2.73}, "Zr": {"coordination": 6.2, "bond_A": 2.128, "bader_charge_e": 2.69}, "O": {"coordination": 3.1, "bond_A": 2.124, "bader_charge_e": -1.36}}, "mean_anion_shifts_from_fluorite_A": {"tetragonal_along_a": 0.312, "polar_along_c": -0.067, "antipolar_along_c": 0.128}, "mean_stress_in_the_plane_GPa": -2.1}, "gap_eV": {"r²SCAN+rVV10": 4.3, "HSE06": 5.41}}}, "across the cation planes": {"motion": "The threefold oxygens go on through a plane of cations, by the Pbcm structure. That moves charge the opposite way to the other two routes.", "barrier_meV_per_formula_unit": {"r²SCAN+rVV10": 145.6, "r²SCAN": 156.8, "PBEsol": 147.0, "LDA": 144.2, "HSE06": 174.2}, "polarisation_uC_per_cm2": {"r²SCAN+rVV10": 64.0, "r²SCAN": 65.4, "PBEsol": 64.1, "LDA": 63.8}, "steepest_slope_as_a_field_there_and_back_MV_per_cm": {"r²SCAN+rVV10": [16.6, 16.3], "r²SCAN": [18.2, 17.1], "PBEsol": [18.0, 16.9], "LDA": [18.5, 17.5]}, "reversed_state's_energy_meV_per_formula_unit": {"r²SCAN+rVV10": 0.8, "r²SCAN": 0.8, "PBEsol": 0.6, "LDA": 0.5}, "r²SCAN+rVV10": {"anions'_mean_travel_against_the_cations_A": 0.673, "effective_charge_of_an_anion_over_that_travel_e": -2.04, "images": {"charge_switched_uC_per_cm2": [0.0, 7.6, 17.7, 30.8, 46.4, 63.9, 81.5, 97.2, 110.3, 120.4, 128.0], "energy_meV_per_formula_unit": [0.0, 8.2, 35.6, 80.9, 125.8, 145.3, 125.9, 81.3, 36.5, 9.0, 0.8], "largest_force_left_eV_per_A": 0.06}}, "top": {"r²SCAN+rVV10": {"a_b_c_A": [5.272, 5.043, 4.982], "angles_deg": [90.1, 90.0, 90.0], "volume_per_cation_site_A3": 33.11, "by_element": {"Ba": {"coordination": 7.4, "bond_A": 2.624, "bader_charge_e": 1.52}, "Hf": {"coordination": 6.2, "bond_A": 2.116, "bader_charge_e": 2.72}, "Zr": {"coordination": 6.0, "bond_A": 2.124, "bader_charge_e": 2.67}, "O": {"coordination": 3.0, "bond_A": 2.109, "bader_charge_e": -1.35}}, "mean_anion_shifts_from_fluorite_A": {"tetragonal_along_a": 0.359, "polar_along_c": 0.612, "antipolar_along_c": 0.612}, "mean_stress_in_the_plane_GPa": 0.5}, "gap_eV": {"r²SCAN+rVV10": 4.02, "HSE06": 5.07}}}}, "easiest_uniform_route": {"r²SCAN+rVV10": "with the layers changing roles or by the tetragonal structure (within 2 meV)", "LDA": "by the tetragonal structure or with the layers changing roles (within 2 meV)", "HSE06": "with the layers changing roles"}, "lowest_free_path_found": {"search": "PET-MAD relaxed 14 paths, towards 3 reversed states. The one that was kept, by its r²SCAN+rVV10 top, began as the route across the cation planes, taken by single rows of oxygen. It has 8 high summits in PET-MAD, of which r²SCAN+rVV10 refined 2.", "barrier_meV_per_formula_unit": {"r²SCAN+rVV10": 29.4, "r²SCAN": 26.0, "PBEsol": 22.4, "LDA": 28.4, "HSE06": 25.7}, "PET-MAD": {"deepest_well_on_the_way_under_both_polar_states_meV_per_formula_unit": 30}, "r²SCAN+rVV10": {"barrier_eV_per_cell": 0.94, "barrier_over_the_lowest_uniform_one": 0.44, "rows_of_oxygen_at_the_top": {"under a fifth of the way": 4, "on their way": 4, "over four fifths of the way": 0}}, "top": {"r²SCAN+rVV10": {"a_b_c_A": [5.272, 5.043, 5.151], "angles_deg": [95.3, 90.1, 90.0], "volume_per_cation_site_A3": 34.09, "by_element": {"Ba": {"coordination": 6.1, "bond_A": 2.569, "bader_charge_e": 1.54}, "Hf": {"coordination": 6.7, "bond_A": 2.13, "bader_charge_e": 2.72}, "Zr": {"coordination": 6.5, "bond_A": 2.137, "bader_charge_e": 2.67}, "O": {"coordination": 3.3, "bond_A": 2.132, "bader_charge_e": -1.35}}, "mean_anion_shifts_from_fluorite_A": {"tetragonal_along_a": 0.325, "polar_along_c": 0.508, "antipolar_along_c": 0.507}, "mean_stress_in_the_plane_GPa": 0.2}, "gap_eV": {"r²SCAN+rVV10": 4.45, "HSE06": 5.53}}}, "changes": {"from": "Hf0.5Zr0.5O2 with Ba on 3.12% of the cation sites and compensating vacancies on 1.56% of the O sites, stress-free", "the barrier to uniform reversal by the tetragonal structure, in meV per formula unit": {"r²SCAN+rVV10": 2.7, "r²SCAN": 1.7, "PBEsol": 1.9, "LDA": 3.6, "HSE06": 3.0, "methods_agree_on_the_sign": "too close to tell"}, "the barrier to uniform reversal with the layers changing roles, in meV per formula unit": {"r²SCAN+rVV10": 2.7, "LDA": 4.8, "HSE06": -0.5, "methods_agree_on_the_sign": "too close to tell among these, but there is no value in r²SCAN and PBEsol"}, "the barrier to uniform reversal across the cation planes, in meV per formula unit": {"r²SCAN+rVV10": 3.4, "r²SCAN": 3.2, "PBEsol": 2.8, "LDA": 2.8, "HSE06": 3.4, "methods_agree_on_the_sign": "yes"}, "the barrier on the lowest free path found, in meV per formula unit": {"r²SCAN+rVV10": -22.5, "r²SCAN": -29.9, "PBEsol": -28.7, "LDA": -22.4, "methods_agree_on_the_sign": "yes"}, "the polarisation that reverses by the tetragonal structure, in μC/cm²": {"r²SCAN+rVV10": -0.3, "r²SCAN": -0.4, "PBEsol": -0.5, "LDA": -0.5, "methods_agree_on_the_sign": "too close to tell"}, "the polarisation that reverses across the cation planes, in μC/cm²": {"r²SCAN+rVV10": 0.0, "r²SCAN": 0.0, "PBEsol": 0.0, "LDA": 0.0, "methods_agree_on_the_sign": "too close to tell"}}, "r²SCAN+rVV10_structure_at_the_top_with_the_layers_changing_roles": {"cell_A": [[10.544, 0.0, 0.0], [0.0, 10.085, 0.0], [0.395, -0.052, 10.228]], "fractional_positions": {"Ba": "0.9822 0.9755 0.9935", "Hf": "0.0139 0.9961 0.5325; 0.9906 0.2651 0.7776; 0.0136 0.4863 0.5210; 0.9844 0.7551 0.2783; 0.2618 0.2615 0.5235; 0.2623 0.7629 0.5258; 0.4822 0.2445 0.2674; 0.4934 0.2511 0.7688; 0.5060 0.4969 0.0261; 0.5111 0.4884 0.5269; 0.4890 0.7487 0.2746; 0.7442 0.0243 0.7610; 0.7491 0.2607 0.0317; 0.7636 0.2680 0.5303; 0.7447 0.7478 0.0368", "Zr": "0.9820 0.2389 0.2647; 0.0114 0.4987 0.0353; 0.0157 0.7292 0.7522; 0.2305 0.9999 0.2679; 0.2497 0.0123 0.7629; 0.2529 0.2495 0.0258; 0.2406 0.5032 0.2719; 0.2502 0.4997 0.7805; 0.2615 0.7570 0.0283; 0.5089 0.0009 0.0225; 0.5101 0.9913 0.5259; 0.4989 0.7396 0.7624; 0.7345 0.0095 0.2698; 0.7391 0.5033 0.2798; 0.7527 0.5163 0.7824; 0.7637 0.7678 0.5330", "O": "0.1461 0.1229 0.1354; 0.0698 0.1072 0.3746; 0.1677 0.1066 0.6058; 0.1061 0.1318 0.8525; 0.0983 0.3696 0.1549; 0.1538 0.3749 0.4048; 0.1118 0.3676 0.6490; 0.1525 0.3749 0.9033; 0.1621 0.6081 0.1263; 0.0783 0.6137 0.3797; 0.1569 0.6198 0.6381; 0.0989 0.6170 0.8863; 0.1119 0.8538 0.1612; 0.1499 0.8736 0.4090; 0.1160 0.8713 0.6513; 0.1795 0.8673 0.8879; 0.3984 0.1357 0.1263; 0.3237 0.1459 0.3697; 0.4061 0.1352 0.6315; 0.3502 0.1321 0.8831; 0.3502 0.3799 0.1501; 0.4036 0.3805 0.4041; 0.3612 0.3798 0.6534; 0.4056 0.3796 0.9003; 0.4063 0.6354 0.1346; 0.3287 0.6441 0.3775; 0.4053 0.6309 0.6269; 0.3533 0.6304 0.8831; 0.3548 0.8861 0.1482; 0.3994 0.8811 0.4023; 0.3673 0.8780 0.6499; 0.4345 0.8709 0.8995; 0.6416 0.1226 0.1329; 0.5710 0.1079 0.3735; 0.6518 0.1281 0.6232; 0.5956 0.1266 0.8780; 0.5968 0.3692 0.1496; 0.6516 0.3714 0.4062; 0.6121 0.3777 0.6567; 0.6567 0.3902 0.9063; 0.6486 0.6116 0.1404; 0.5771 0.6113 0.3826; 0.6564 0.6269 0.6407; 0.6048 0.6369 0.8969; 0.5967 0.8661 0.1438; 0.6502 0.8699 0.4026; 0.6177 0.8807 0.6578; 0.7140 0.9053 0.9160; 0.8777 0.1388 0.1377; 0.8212 0.1432 0.3821; 0.9078 0.1432 0.6297; 0.8399 0.1580 0.8731; 0.8478 0.3853 0.1516; 0.9015 0.3801 0.4043; 0.8610 0.3906 0.6557; 0.9024 0.4029 0.9004; 0.9033 0.6365 0.1341; 0.8265 0.6434 0.3842; 0.9101 0.6342 0.6239; 0.8530 0.6728 0.8773; 0.8383 0.8658 0.1679; 0.9011 0.8831 0.4130; 0.8713 0.8873 0.6703"}}, "notes_on_the_results": {"doubts": ["In r²SCAN the band with the layers changing roles settled on another way than in r²SCAN+rVV10, so its top (62.4 meV per formula unit) isn't counted as this route's barrier.", "In PBEsol the band with the layers changing roles settled on another way than in r²SCAN+rVV10, so its top (60.4 meV per formula unit) isn't counted as this route's barrier.", "In PET-MAD the free path passes through a structure 30 meV per formula unit below both polar states. The barrier that is given counts from the start, and the climb out of that structure is larger."]}, "run_times": ["tighter r²SCAN+rVV10 relaxations of the phases in our DFT code, 6 runs (95 atoms): 61 to 178 s each on 8 vCPUs (AMD EPYC 9755, Intel Xeon).", "one route's r²SCAN+rVV10 relaxations and elastic bands in our DFT code, with starts and steps from PET-MAD, 3 runs (95 atoms): 1,133 to 1,682 s each on 8 vCPUs (AMD EPYC 9755).", "a search for paths with PET-MAD, and its r²SCAN+rVV10 saddles in our DFT code, 2 runs (95 atoms): 1,230 to 2,642 s each on 16 vCPUs (Intel Xeon 6975P-C, Intel Xeon Platinum 8259CL).", "r²SCAN+rVV10 single points in our DFT code, with a search for lower electronic states and Bader charges (95 atoms): 1,664 s on 8 vCPUs (AMD EPYC 9755).", "the phases, bands and saddle relaxed again in r²SCAN, in our DFT code, with steps from PET-MAD (95 atoms): 3,155 s on 8 vCPUs (AMD EPYC 9755).", "tighter r²SCAN relaxations of the phases in our DFT code (95 atoms): 274 s on 8 vCPUs (AMD EPYC 9755).", "r²SCAN single points in our DFT code, with a search for lower electronic states (95 atoms): 805 s on 8 vCPUs (AMD EPYC 9755).", "the phases, bands and saddle relaxed again in PBEsol, in our DFT code, with steps from PET-MAD (95 atoms): 4,126 s on 8 vCPUs (Intel Xeon Platinum 8488C).", "tighter PBEsol relaxations of the phases in our DFT code (95 atoms): 181 s on 8 vCPUs (AMD EPYC 9755).", "PBEsol single points in our DFT code, with a search for lower electronic states (95 atoms): 223 s on 8 vCPUs (AMD EPYC 9755).", "the phases, bands and saddle relaxed again in LDA, in our DFT code, with steps from PET-MAD (95 atoms): 2,154 s on 8 vCPUs (AMD EPYC 9755).", "tighter LDA relaxations of the phases in our DFT code (95 atoms): 221 s on 8 vCPUs (AMD EPYC 9755).", "LDA single points in our DFT code, with a search for lower electronic states (95 atoms): 211 s on 8 vCPUs (AMD EPYC 9755).", "HSE06 single points in our DFT code, with a search for lower electronic states (95 atoms): 72 s on one H100.", "r²SCAN+rVV10 single points in our DFT code, with a search for lower electronic states and Berry phases (95 atoms): 2,512 s on 8 vCPUs (AMD EPYC 9755).", "r²SCAN single points in our DFT code, with a search for lower electronic states and Berry phases (95 atoms): 2,857 s on 8 vCPUs (AMD EPYC 9755).", "PBEsol single points in our DFT code, with a search for lower electronic states and Berry phases (95 atoms): 795 s on 8 vCPUs (AMD EPYC 9755).", "LDA single points in our DFT code, with a search for lower electronic states and Berry phases (95 atoms): 559 s on 8 vCPUs (AMD EPYC 9755)."]}